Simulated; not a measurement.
{"formula": "Zr3FeAl3Sn2", "space_group": "P-62m", "property": "plasma frequency and Fermi velocity", "method": {"name": "r²SCAN", "program": "The DFT code and BoltzTraP2 26.3.1", "known_error": "In our tests on 28 metals, its plasma frequencies missed the measured ones by 13% in the median and were mostly too high, most of all in the magnets Fe and FeSn, at 1.7 and 2.6 times the measured."}, "notes": ["BoltzTraP2 interpolated the bands from 147 irreducible k-points. The sums over the Fermi surface are at 300 K, without spin–orbit coupling. The plasma frequency is Drude's, unscreened. All electrons are taken to have one mean free path λ, which isn't calculated. Correlations that make electrons heavier are left out.", "These are the figures of the magnetic order that is given, and can change much with that order.", "The remaining notes are on the crystal's structure and ground state.", "r²SCAN puts the magnetic metals Cr, Fe and Co too low in energy beside many of their compounds, so one that has been made can seem unstable, most of all where that element is among its competing phases.", "r²SCAN can give a metal moments that are too large, or that the real one lacks, and can choose the wrong order."], "values": {"plasma_frequency_eV": 2.24, "rms_fermi_velocity_1e5_m_per_s": 2.91, "resistivity_times_mean_free_path_1e-16_ohm_m2": 31.6, "lowest_plasma_frequency_eV": 1.19, "highest_plasma_frequency_eV": 2.62, "resistivity_times_mean_free_path_along_best_axis_1e-16_ohm_m2": 23.7, "resistivity_times_mean_free_path_along_worst_axis_1e-16_ohm_m2": 95.3}, "structure": {"cell": {"a": 7.003, "c": 4.036}, "sites": [["Zr", "3f", 0.37, 0, 0], ["Fe", "1a", 0, 0, 0], ["Al", "3g", 0.7762, 0, 0.5], ["Sn", "2d", "1/3", "2/3", 0.5]], "relaxed_in": "r²SCAN", "starting_structure": "a calculated one from the Alexandria database"}, "ground_state": {"method": "r²SCAN", "program": "dft", "energy_above_hull_meV_per_atom": 94, "magnetic_order": "antiferromagnetic"}, "notes_on_the_results": {"notes": ["The plasma frequency is 2.62 eV in the ab plane and 1.19 along c, with a root mean square of 2.24. On their own k-mesh, these sums have 0.43 states per eV and atom at the Fermi level.", "The resistivity times λ is 23.7 × 10⁻¹⁶ Ω m² in the ab plane and 95.3 along c, with a harmonic mean of 31.6."]}, "run_times": {"this_property": ["r²SCAN single point with band energies, 5 runs (18 atoms, 288 k-points, spin-polarised): from 39 s (bands at 32 k-points) to 3.8 min (bands at 320 k-points) on 16 vCPUs (Intel Xeon), summing to 11 min.", "BoltzTraP2, band interpolation and Boltzmann transport, 3 runs (18 atoms, 14 bands): from 4 s (32 irreducible k-points) to 4 s (147 irreducible k-points) on 4 vCPUs (Intel Xeon), summing to 12 s.", "Together these used 2.9 vCPU-hours."]}}